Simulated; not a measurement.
{"series": "Ions by the loss of Me from M(O)Me, in the gas", "what_changes": "the central atom, M", "about": "These values are gathered from the members' own records, and the series may have further members that aren't given here. A pair of members is compared in the methods that have both. The methods disagree on it if two put it in opposite orders, each by more than any stated margin, and it's otherwise too close to tell if one is within that margin. Signs are counted likewise. A percentage is null where the mean size is within the margin. Agreement between methods doesn't show that they're right.", "quantities": [{"quantity": "the threshold at 0 K of dissociative attachment, with the electron on what is lost, in eV", "methods_and_checks": ["A threshold is the least energy that an electron has to bring for the parts at rest, with no barrier or resonance calculated, and a negative one means that the step gives out energy. Single points in PySCF, in a triple-zeta basis with diffuse functions (quadruple zeta for CCSD(T)), on ωB97X-D3(BJ) structures, with a shared spin–orbit shift and, unless the value is vertical, zero-point energy. A member may never have been made. Each ion has the lowest form that any start reached. Other isomers weren't searched for, and may lie lower. Thresholds of attachment aren't checked against measurements."], "members": [{"member": "e⁻ + V(O)Me → VO + CH3⁻", "ωB97M-V": 2.35, "PBE0-D3(BJ)": 2.26, "r²SCAN-D4": 2.32, "B2GP-PLYP-D3(BJ)": 2.29, "CCSD(T)": 2.32}, {"member": "e⁻ + Nb(O)Me → NbO + CH3⁻", "ωB97M-V": 2.57, "PBE0-D3(BJ)": 2.57, "r²SCAN-D4": 2.58, "B2GP-PLYP-D3(BJ)": 2.61, "CCSD(T)": 2.49}, {"member": "e⁻ + Ta(O)Me → TaO + CH3⁻", "note": "In ωB97M-V, Ta(O)Me is a mixture of spins (⟨S²⟩ is 0.50, against 0.00 for a pure singlet), and no energy is corrected for that.", "ωB97M-V": 2.55, "PBE0-D3(BJ)": 2.83, "r²SCAN-D4": 2.86, "B2GP-PLYP-D3(BJ)": 2.59, "CCSD(T)": 2.43}, {"member": "e⁻ + Mo(O)Me → MoO + CH3⁻", "ωB97M-V": 2.83, "PBE0-D3(BJ)": 2.87, "r²SCAN-D4": 2.83, "B2GP-PLYP-D3(BJ)": 2.93, "CCSD(T)": 2.81}, {"member": "e⁻ + W(O)Me → WO + CH3⁻", "note": "The methods disagree on the spin of WO: the singlet is lower in r²SCAN-D4, by up to 0.03 eV. The relaxed WO is taken as the triplet in every method.", "ωB97M-V": 2.61, "PBE0-D3(BJ)": 2.99, "r²SCAN-D4": 3.13, "B2GP-PLYP-D3(BJ)": 2.68, "CCSD(T)": 2.48}, {"member": "e⁻ + Re(O)Me → ReO + CH3⁻", "note": "The methods disagree on the spin of ReO: the doublet is lower in r²SCAN-D4, by up to 0.04 eV. The relaxed ReO is taken as the quartet in every method. The methods disagree on the spin of ReO: the sextet is lower in PBE0-D3(BJ) and r²SCAN-D4, by up to 0.15 eV. The relaxed ReO is taken as the quartet in every method. Its own record has more doubts.", "ωB97M-V": 3.11, "PBE0-D3(BJ)": 3.3, "r²SCAN-D4": 3.35, "B2GP-PLYP-D3(BJ)": 3.27, "CCSD(T)": 3.01}, {"member": "e⁻ + B(O)Me → BO + CH3⁻", "ωB97M-V": 4.97, "PBE0-D3(BJ)": 4.94, "r²SCAN-D4": 4.73, "B2GP-PLYP-D3(BJ)": 4.89, "CCSD(T)": 4.77}, {"member": "e⁻ + Al(O)Me → AlO + CH3⁻", "ωB97M-V": 3.09, "PBE0-D3(BJ)": 3.08, "r²SCAN-D4": 2.99, "B2GP-PLYP-D3(BJ)": 3.27, "CCSD(T)": 3.07}, {"member": "e⁻ + Ga(O)Me → GaO + CH3⁻", "ωB97M-V": 2.82, "PBE0-D3(BJ)": 2.9, "r²SCAN-D4": 2.86, "B2GP-PLYP-D3(BJ)": 3.16, "CCSD(T)": 2.92}, {"member": "e⁻ + In(O)Me → InO + CH3⁻", "ωB97M-V": 2.09, "PBE0-D3(BJ)": 2.21, "r²SCAN-D4": 2.28, "B2GP-PLYP-D3(BJ)": 2.38, "CCSD(T)": 2.31}, {"member": "e⁻ + Si(O)Me → SiO + CH3⁻", "ωB97M-V": 0.81, "PBE0-D3(BJ)": 1.21, "r²SCAN-D4": 1.23, "B2GP-PLYP-D3(BJ)": 0.96, "CCSD(T)": 0.82}, {"member": "e⁻ + Ge(O)Me → GeO + CH3⁻", "ωB97M-V": 0.46, "PBE0-D3(BJ)": 0.77, "r²SCAN-D4": 0.75, "B2GP-PLYP-D3(BJ)": 0.45, "CCSD(T)": 0.4}, {"member": "e⁻ + Sn(O)Me → SnO + CH3⁻", "ωB97M-V": 0.58, "PBE0-D3(BJ)": 0.8, "r²SCAN-D4": 0.75, "B2GP-PLYP-D3(BJ)": 0.23, "CCSD(T)": 0.34}], "agreement": {"margin": 0.05, "all methods": {"on_each_member's_sign": {"agree": 13, "disagree": 0}, "on_each_pair's_order": {"agree": 66, "disagree": 7, "too_close_to_tell": 5}}, "PBE0-D3(BJ) against ωB97M-V": {"on_each_member's_sign": {"agree": 13, "disagree": 0}, "on_each_pair's_order": {"agree": 69, "disagree": 2, "too_close_to_tell": 7}, "mean_difference": 0.145, "mean_absolute_difference_as_percent_of_the_mean_size": 7.0, "mean_absolute_difference_in_changes_between_members_as_percent_of_their_mean_size": 14.6}, "r²SCAN-D4 against ωB97M-V": {"on_each_member's_sign": {"agree": 13, "disagree": 0}, "on_each_pair's_order": {"agree": 67, "disagree": 3, "too_close_to_tell": 8}, "mean_difference": 0.14, "mean_absolute_difference_as_percent_of_the_mean_size": 8.3, "mean_absolute_difference_in_changes_between_members_as_percent_of_their_mean_size": 19.2}, "B2GP-PLYP-D3(BJ) against ωB97M-V": {"on_each_member's_sign": {"agree": 13, "disagree": 0}, "on_each_pair's_order": {"agree": 72, "disagree": 2, "too_close_to_tell": 4}, "mean_difference": 0.0669, "mean_absolute_difference_as_percent_of_the_mean_size": 6.1, "mean_absolute_difference_in_changes_between_members_as_percent_of_their_mean_size": 14.9}, "CCSD(T) against ωB97M-V": {"on_each_member's_sign": {"agree": 13, "disagree": 0}, "on_each_pair's_order": {"agree": 71, "disagree": 1, "too_close_to_tell": 6}, "mean_difference": -0.0515, "mean_absolute_difference_as_percent_of_the_mean_size": 4.3, "mean_absolute_difference_in_changes_between_members_as_percent_of_their_mean_size": 10.2}}}, {"quantity": "the threshold at 0 K of dissociative ionisation, in eV", "methods_and_checks": ["A threshold is the least energy that an electron has to bring for the parts at rest, with no barrier or resonance calculated, and a negative one means that the step gives out energy. Single points in PySCF, in a triple-zeta basis with diffuse functions (quadruple zeta for CCSD(T)), on ωB97X-D3(BJ) structures, with a shared spin–orbit shift and, unless the value is vertical, zero-point energy. A member may never have been made. Each ion has the lowest form that any start reached. Other isomers weren't searched for, and may lie lower. The check that follows covers only the members that are marked as within it. On 16 measured thresholds of dissociative ionisation (of halomethanes, three hydrides and three carbonyls), ωB97M-V is off by a mean of 0.25 eV (2.1%), which passes the limit of 3% that was set beforehand, as do its trends."], "members": [{"member": "e⁻ + V(O)Me → VO⁺ + CH3 + 2 e⁻", "ωB97M-V": 9.61, "PBE0-D3(BJ)": 9.64, "r²SCAN-D4": 9.79, "B2GP-PLYP-D3(BJ)": 9.47, "CCSD(T)": 9.65}, {"member": "e⁻ + Nb(O)Me → NbO⁺ + CH3 + 2 e⁻", "ωB97M-V": 9.6, "PBE0-D3(BJ)": 9.76, "r²SCAN-D4": 9.92, "B2GP-PLYP-D3(BJ)": 9.67, "CCSD(T)": 9.73}, {"member": "e⁻ + Ta(O)Me → TaO⁺ + CH3 + 2 e⁻", "note": "In ωB97M-V, Ta(O)Me is a mixture of spins (⟨S²⟩ is 0.50, against 0.00 for a pure singlet), and no energy is corrected for that.", "ωB97M-V": 10.68, "PBE0-D3(BJ)": 10.56, "r²SCAN-D4": 10.5, "B2GP-PLYP-D3(BJ)": 10.44, "CCSD(T)": 10.48}, {"member": "e⁻ + Mo(O)Me → MoO⁺ + CH3 + 2 e⁻", "note": "The methods disagree on the spin of MoO⁺: the doublet is lower in ωB97M-V, by up to 0.10 eV. The relaxed MoO⁺ is taken as the quartet in every method.", "ωB97M-V": 10.42, "PBE0-D3(BJ)": 10.43, "r²SCAN-D4": 10.37, "B2GP-PLYP-D3(BJ)": 10.27, "CCSD(T)": 10.27}, {"member": "e⁻ + W(O)Me → WO⁺ + CH3 + 2 e⁻", "ωB97M-V": 10.74, "PBE0-D3(BJ)": 10.66, "r²SCAN-D4": 10.58, "B2GP-PLYP-D3(BJ)": 10.51, "CCSD(T)": 10.49}, {"member": "e⁻ + Re(O)Me → ReO⁺ + CH3 + 2 e⁻", "note": "The methods disagree on the spin of ReO⁺: the triplet is lower in B2GP-PLYP-D3(BJ), by up to 0.37 eV. The relaxed ReO⁺ is taken as the quintet in every method. The methods disagree on the spin of ReO⁺: the singlet is lower in B2GP-PLYP-D3(BJ), by up to 0.14 eV. The relaxed ReO⁺ is taken as the quintet in every method.", "ωB97M-V": 11.93, "PBE0-D3(BJ)": 11.71, "r²SCAN-D4": 11.68, "B2GP-PLYP-D3(BJ)": 12.13, "CCSD(T)": 11.69}, {"member": "e⁻ + B(O)Me → BO⁺ + CH3 + 2 e⁻", "ωB97M-V": 17.99, "PBE0-D3(BJ)": 18.1, "r²SCAN-D4": 17.88, "B2GP-PLYP-D3(BJ)": 17.89, "CCSD(T)": 17.84}, {"member": "e⁻ + Ga(O)Me → GaO⁺ + CH3 + 2 e⁻", "ωB97M-V": 12.68, "PBE0-D3(BJ)": 12.61, "r²SCAN-D4": 12.69, "B2GP-PLYP-D3(BJ)": 12.95, "CCSD(T)": 13.01}, {"member": "e⁻ + In(O)Me → InO⁺ (as loosely held pieces) + CH3 + 2 e⁻", "note": "InO⁺ has 1 stretched or broken In–O bond (2.92 Å). Without the long bond, its pieces are In (Hirshfeld charge +0.88) and O (Hirshfeld charge +0.12). So this value isn't comparable with an intact ion's. CCSD(T) is unsure, since its triples move it by 0.62 eV for this value.", "ωB97M-V": 11.06, "PBE0-D3(BJ)": 11.02, "r²SCAN-D4": 11.28, "B2GP-PLYP-D3(BJ)": 11.14, "CCSD(T)": 11.2}, {"member": "e⁻ + Si(O)Me → SiO⁺ + CH3 + 2 e⁻", "ωB97M-V": 12.36, "PBE0-D3(BJ)": 12.54, "r²SCAN-D4": 12.43, "B2GP-PLYP-D3(BJ)": 12.53, "CCSD(T)": 12.43}, {"member": "e⁻ + Ge(O)Me → GeO⁺ + CH3 + 2 e⁻", "ωB97M-V": 11.21, "PBE0-D3(BJ)": 11.39, "r²SCAN-D4": 11.5, "B2GP-PLYP-D3(BJ)": 11.4, "CCSD(T)": 11.51}, {"member": "e⁻ + Sn(O)Me → SnO⁺ + CH3 + 2 e⁻", "ωB97M-V": 10.07, "PBE0-D3(BJ)": 10.15, "r²SCAN-D4": 10.21, "B2GP-PLYP-D3(BJ)": 9.96, "CCSD(T)": 10.18}], "agreement": {"margin": 0.05, "all methods": {"on_each_member's_sign": {"agree": 12, "disagree": 0}, "on_each_pair's_order": {"agree": 64, "disagree": 0, "too_close_to_tell": 2}}, "PBE0-D3(BJ) against ωB97M-V": {"on_each_member's_sign": {"agree": 12, "disagree": 0}, "on_each_pair's_order": {"agree": 65, "disagree": 0, "too_close_to_tell": 1}, "mean_difference": 0.0183, "mean_absolute_difference_as_percent_of_the_mean_size": 0.9, "mean_absolute_difference_in_changes_between_members_as_percent_of_their_mean_size": 6.9}, "r²SCAN-D4 against ωB97M-V": {"on_each_member's_sign": {"agree": 12, "disagree": 0}, "on_each_pair's_order": {"agree": 65, "disagree": 0, "too_close_to_tell": 1}, "mean_difference": 0.04, "mean_absolute_difference_as_percent_of_the_mean_size": 1.4, "mean_absolute_difference_in_changes_between_members_as_percent_of_their_mean_size": 10.5}, "B2GP-PLYP-D3(BJ) against ωB97M-V": {"on_each_member's_sign": {"agree": 12, "disagree": 0}, "on_each_pair's_order": {"agree": 65, "disagree": 0, "too_close_to_tell": 1}, "mean_difference": 0.000833, "mean_absolute_difference_as_percent_of_the_mean_size": 1.4, "mean_absolute_difference_in_changes_between_members_as_percent_of_their_mean_size": 9.7}, "CCSD(T) against ωB97M-V": {"on_each_member's_sign": {"agree": 12, "disagree": 0}, "on_each_pair's_order": {"agree": 64, "disagree": 0, "too_close_to_tell": 2}, "mean_difference": 0.0108, "mean_absolute_difference_as_percent_of_the_mean_size": 1.5, "mean_absolute_difference_in_changes_between_members_as_percent_of_their_mean_size": 10.9}}}, {"quantity": "the threshold at 0 K of dissociative attachment, with the electron on what remains, in eV", "methods_and_checks": ["A threshold is the least energy that an electron has to bring for the parts at rest, with no barrier or resonance calculated, and a negative one means that the step gives out energy. Single points in PySCF, in a triple-zeta basis with diffuse functions (quadruple zeta for CCSD(T)), on ωB97X-D3(BJ) structures, with a shared spin–orbit shift and, unless the value is vertical, zero-point energy. A member may never have been made. Each ion has the lowest form that any start reached. Other isomers weren't searched for, and may lie lower. Thresholds of attachment aren't checked against measurements."], "members": [{"member": "e⁻ + V(O)Me → VO⁻ + CH3", "note": "In the reference determinant of CCSD(T), VO⁻ is a mixture of spins (⟨S²⟩ is 2.18, against 2.00 for a pure triplet), which makes CCSD(T) and B2GP-PLYP-D3(BJ) less sure.", "ωB97M-V": 1.27, "PBE0-D3(BJ)": 1.26, "r²SCAN-D4": 1.34, "B2GP-PLYP-D3(BJ)": 1.28, "CCSD(T)": 1.17}, {"member": "e⁻ + Nb(O)Me → NbO⁻ + CH3", "note": "In the reference determinant of B2GP-PLYP-D3(BJ), NbO⁻ is a mixture of spins (⟨S²⟩ is 2.24, against 2.00 for a pure triplet), which makes B2GP-PLYP-D3(BJ) less sure.", "ωB97M-V": 1.47, "PBE0-D3(BJ)": 1.57, "r²SCAN-D4": 1.58, "B2GP-PLYP-D3(BJ)": 1.54, "CCSD(T)": 1.28}, {"member": "e⁻ + Ta(O)Me → TaO⁻ + CH3", "note": "In ωB97M-V, Ta(O)Me is a mixture of spins (⟨S²⟩ is 0.50, against 0.00 for a pure singlet), and no energy is corrected for that. Its own record has more doubts.", "ωB97M-V": 1.81, "PBE0-D3(BJ)": 1.81, "r²SCAN-D4": 1.85, "B2GP-PLYP-D3(BJ)": 1.88, "CCSD(T)": 1.63}, {"member": "e⁻ + Mo(O)Me → MoO⁻ + CH3", "note": "The methods disagree on the spin of MoO⁻: the sextet is lower in PBE0-D3(BJ) and r²SCAN-D4, by up to 0.23 eV. The relaxed MoO⁻ is taken as the quartet in every method.", "ωB97M-V": 1.7, "PBE0-D3(BJ)": 1.88, "r²SCAN-D4": 1.81, "B2GP-PLYP-D3(BJ)": 1.83, "CCSD(T)": 1.62}, {"member": "e⁻ + W(O)Me → WO⁻ + CH3", "ωB97M-V": 1.68, "PBE0-D3(BJ)": 1.87, "r²SCAN-D4": 1.83, "B2GP-PLYP-D3(BJ)": 1.79, "CCSD(T)": 1.6}, {"member": "e⁻ + Re(O)Me → ReO⁻ + CH3", "ωB97M-V": 1.71, "PBE0-D3(BJ)": 1.81, "r²SCAN-D4": 1.85, "B2GP-PLYP-D3(BJ)": 1.89, "CCSD(T)": 1.67}, {"member": "e⁻ + B(O)Me → BO⁻ + CH3", "ωB97M-V": 2.36, "PBE0-D3(BJ)": 2.46, "r²SCAN-D4": 2.29, "B2GP-PLYP-D3(BJ)": 2.39, "CCSD(T)": 2.29}, {"member": "e⁻ + Ga(O)Me → GaO⁻ + CH3", "ωB97M-V": 0.36, "PBE0-D3(BJ)": 0.44, "r²SCAN-D4": 0.29, "B2GP-PLYP-D3(BJ)": 0.36, "CCSD(T)": 0.34}, {"member": "e⁻ + In(O)Me → InO⁻ + CH3", "ωB97M-V": 0.05, "PBE0-D3(BJ)": 0.08, "r²SCAN-D4": -0.09, "B2GP-PLYP-D3(BJ)": -0.07, "CCSD(T)": -0.06}, {"member": "e⁻ + Si(O)Me → SiO⁻ + CH3", "ωB97M-V": 0.86, "PBE0-D3(BJ)": 0.89, "r²SCAN-D4": 0.8, "B2GP-PLYP-D3(BJ)": 0.86, "CCSD(T)": 0.79}, {"member": "e⁻ + Ge(O)Me → GeO⁻ + CH3", "ωB97M-V": 0.31, "PBE0-D3(BJ)": 0.35, "r²SCAN-D4": 0.23, "B2GP-PLYP-D3(BJ)": 0.23, "CCSD(T)": 0.26}, {"member": "e⁻ + Sn(O)Me → SnO⁻ + CH3", "ωB97M-V": -0.02, "PBE0-D3(BJ)": 0.0, "r²SCAN-D4": -0.15, "B2GP-PLYP-D3(BJ)": -0.38, "CCSD(T)": -0.22}], "agreement": {"margin": 0.05, "all methods": {"on_each_member's_sign": {"agree": 10, "disagree": 1, "too_close_to_tell": 1}, "on_each_pair's_order": {"agree": 59, "disagree": 4, "too_close_to_tell": 3}}, "PBE0-D3(BJ) against ωB97M-V": {"on_each_member's_sign": {"agree": 10, "disagree": 0, "too_close_to_tell": 2}, "on_each_pair's_order": {"agree": 59, "disagree": 2, "too_close_to_tell": 5}, "mean_difference": 0.0717, "mean_absolute_difference_as_percent_of_the_mean_size": 6.5, "mean_absolute_difference_in_changes_between_members_as_percent_of_their_mean_size": 8.1}, "r²SCAN-D4 against ωB97M-V": {"on_each_member's_sign": {"agree": 10, "disagree": 0, "too_close_to_tell": 2}, "on_each_pair's_order": {"agree": 59, "disagree": 0, "too_close_to_tell": 7}, "mean_difference": 0.00583, "mean_absolute_difference_as_percent_of_the_mean_size": 8.6, "mean_absolute_difference_in_changes_between_members_as_percent_of_their_mean_size": 13.7}, "B2GP-PLYP-D3(BJ) against ωB97M-V": {"on_each_member's_sign": {"agree": 10, "disagree": 0, "too_close_to_tell": 2}, "on_each_pair's_order": {"agree": 60, "disagree": 0, "too_close_to_tell": 6}, "mean_difference": 0.00333, "mean_absolute_difference_as_percent_of_the_mean_size": 8.5, "mean_absolute_difference_in_changes_between_members_as_percent_of_their_mean_size": 16.5}, "CCSD(T) against ωB97M-V": {"on_each_member's_sign": {"agree": 10, "disagree": 0, "too_close_to_tell": 2}, "on_each_pair's_order": {"agree": 59, "disagree": 0, "too_close_to_tell": 7}, "mean_difference": -0.0992, "mean_absolute_difference_as_percent_of_the_mean_size": 8.7, "mean_absolute_difference_in_changes_between_members_as_percent_of_their_mean_size": 7.4}}}]}